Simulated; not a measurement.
{"formula": "C15H13Cl2N3O5", "space_group": "Cc", "property": "band gap", "method": {"name": "HSE06, without phonons or spin–orbit coupling, but for the values that name the coupling", "program": "dft", "known_error": ""}, "structure": {"cell": {"a": 9.93, "b": 20.905, "c": 7.343, "beta": 91.22}, "sites": [["C", "4a", 0, 0.0125, 0], ["C", "4a", 0.0208, 0.1884, 0.7683], ["C", "4a", 0.0708, 0.4299, 0.7703], ["C", "4a", 0.1792, 0.3561, 0.5647], ["C", "4a", 0.26, 0.1614, 0.3999], ["C", "4a", 0.2689, 0.1071, 0.5081], ["C", "4a", 0.2814, 0.4609, 0.6286], ["C", "4a", 0.2855, 0.2805, 0.3443], ["C", "4a", 0.2897, 0.3414, 0.4514], ["C", "4a", 0.3059, 0.2211, 0.4597], ["C", "4a", 0.3292, 0.1126, 0.6794], ["C", "4a", 0.3688, 0.2237, 0.6311], ["C", "4a", 0.3819, 0.1702, 0.7418], ["C", "4a", 0.391, 0.2835, 0.1965], ["C", "4a", 0.3931, 0.3841, 0.4406], ["H", "4a", 0.0161, 0.007, 0.855], ["H", "4a", 0.0611, 0.2198, 0.8752], ["H", "4a", 0.0635, 0.3921, 0.8714], ["H", "4a", 0.0929, 0.0294, 0.0657], ["H", "4a", 0.0946, 0.1832, 0.6628], ["H", "4a", 0.0912, 0.4756, 0.8348], ["H", "4a", 0.1864, 0.2764, 0.2774], ["H", "4a", 0.2284, 0.0621, 0.4598], ["H", "4a", 0.4064, 0.2695, 0.6801], ["H", "4a", 0.4128, 0.2362, 0.1419], ["H", "4a", 0.432, 0.1729, 0.8741], ["H", "4a", 0.4688, 0.4673, 0.0577], ["H", "4a", 0.477, 0.0679, 0.1909], ["O", "4a", 0.0032, 0.1248, 0.8427], ["O", "4a", 0.0828, 0.3198, 0.5872], ["O", "4a", 0.2211, 0.3112, 0.9832], ["O", "4a", 0.2749, 0.4855, 0.1938], ["O", "4a", 0.4166, 0.3544, 0.949], ["N", "4a", 0.1823, 0.4154, 0.651], ["N", "4a", 0.3378, 0.3205, 0.0306], ["N", "4a", 0.3918, 0.4415, 0.5286], ["Cl", "4a", 0.1869, 0.153, 0.1842], ["Cl", "4a", 0.3368, 0.0459, 0.8193]], "relaxed_in": "r²SCAN+rVV10", "starting_structure": "a measured one from the Crystallography Open Database"}, "values": {"band_gap_eV": 3.62, "gap_type": "direct", "valence_top_at": "Γ", "conduction_bottom_at": "Γ", "least_direct_gap_eV": 3.62, "band_gap_with_spin_orbit_eV": 3.62}, "ground_state": {"method": "r²SCAN+rVV10", "program": "dft", "energy_above_hull_meV_per_atom": 345, "band_gap_eV": 2.54, "magnetic_order": "none"}, "notes_on_the_results": {"notes": ["Spin–orbit coupling doesn't change the gap in r²SCAN on this structure, and so is taken not to change HSE06's."]}, "run_times": {"this_property": ["HSE06 single point with band energies (76 atoms, 12 k-points, bands at 3 k-points): 77 s on 32 vCPUs (Intel Xeon).", "r²SCAN single point, 2 runs (76 atoms): 24 s (16 k-points) and 55 s (48 k-points) on 16 vCPUs (Intel Xeon).", "r²SCAN single point with band energies, 2 runs (76 atoms, 16 k-points): 21 s (bands at 5 k-points) and 35 s (bands at 44 k-points) on 16 vCPUs (Intel Xeon).", "r²SCAN+SOC single point with band energies (76 atoms, 16 k-points, with a search for the band edges over many further k-points): 4.5 min on 16 vCPUs (Intel Xeon).", "Together these used 2.5 vCPU-hours.", "Of these, the runs added for a study of the band edges with spin–orbit coupling (methods run: r²SCAN, r²SCAN+SOC) used 1.8 vCPU-hours.", "A calculation may also rest on runs that weren't added for it."]}}